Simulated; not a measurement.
{"formula": "NbCr2P", "space_group": "Cmcm", "property": "orbital make-up of the electronic states", "method": {"name": "r²SCAN, with Löwdin's projections of the states", "program": "our DFT code", "known_error": "In our tests on 61 crystals, our DFT code and VASP agreed within 0.05 eV on a centre and 1 point on a share nine times in ten, but another choice of orbitals often changes a share by 10 to 60% of itself, and typically moves a centre by 0.1 eV, or by 0.3 for an early metal's d and 0.7 for a metal's p."}, "notes": ["Our DFT code projects the states on free atoms' orbitals, made orthogonal by Löwdin's method, and our own script averages over energy, so counts and shares are approximate.", "A shell's centre is the mean energy of the middle 80% of its filled states, over all its element's atoms, and its marks are the means around their 10% and 90% points. Its count includes its share of the bonds, so a formally empty shell has one too.", "Energies are from the Fermi level, and states are counted down to −17 eV. A shell may have gaps between its marks, so its centre is a mean and needn't be a level. Weight in a distant band can pull a mark far out, and the centre too.", "Densities of states are of both spins, and are converged to about 5%, except beside narrow peaks and in dips. Those at the Fermi level are averaged over about 0.1 eV, so beside a steep edge they take in its tail.", "The rest of the states lies in shells that aren't named, such as most elements' outer s, or in no orbital, as between the atoms. Most metals' empty p shells aren't projected on, so their neighbours' counts and shares take in part of that weight.", "The remaining notes are on the crystal's structure and ground state.", "r²SCAN puts the magnetic metals Cr, Fe and Co too low in energy beside many of their compounds, so one that has been made can seem unstable, most of all where that element is among its competing phases.", "r²SCAN can give a metal moments that are too large, or that the real one lacks, and can choose the wrong order."], "structure": {"cell": {"a": 3.525, "b": 9.002, "c": 6.99}, "sites": [["Nb", "4c", 0, 0.0539, 0.25], ["Cr", "8f", 0, 0.3585, 0.0557], ["P", "4c", 0, 0.7643, 0.25]], "relaxed_in": "r²SCAN", "starting_structure": "a calculated one from the Alexandria database"}, "values": {"filled_shells": {"Nb 4d": {"electrons_per_atom": 4.4, "centre_eV": -2.44, "lower_mark_eV": -6.1, "upper_mark_eV": -0.5}, "Cr 3d": {"electrons_per_atom": 5.1, "centre_eV": -2.18, "lower_mark_eV": -5.0, "upper_mark_eV": -0.6}, "P 3p": {"electrons_per_atom": 3.7, "centre_eV": -5.18, "lower_mark_eV": -6.7, "upper_mark_eV": -2.3}}, "states_at_the_fermi_level_per_eV_per_atom": 0.55, "mean_states_per_eV_per_atom_in_ranges_from_the_fermi_level": {"−1.5 to 0 eV": 0.82, "−0.3 to 0 eV": 0.69, "0 to 0.3 eV": 0.76, "0 to 1.5 eV": 0.75}, "shares_at_the_fermi_level_percent": {"Cr 3d": 60, "Nb 4d": 31, "P 3p": 3, "the rest": 7}, "states_at_the_fermi_level_per_eV_per_atom_of_its_element": {"Nb 4d": 0.68, "Cr 3d": 0.65, "P 3p": 0.063}}, "ground_state": {"method": "r²SCAN", "program": "our DFT code", "energy_above_hull_meV_per_atom": 162, "magnetic_order": "antiferromagnetic"}, "notes_on_the_results": {"notes": ["Within 1.5 eV of the Fermi level the density of states, per eV and atom and averaged over about 0.1 eV, is highest (1.22) at the lower end of that range. Within 1.5 eV of the Fermi level it is lowest (0.22) at +0.70 eV."]}, "run_times": {"this_property": ["Our DFT code, r²SCAN single point with density of states (8 atoms, 605 k-points, 4,000-point k-mesh for the density of states, spin-polarised): 95 s on 16 vCPUs (AMD EPYC)."]}}